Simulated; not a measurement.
{"formula": "Fr2RuO2F4", "space_group": "C2/m", "property": "band gap", "method": {"name": "HSE06, without phonons or spin–orbit coupling, but for the values that name the coupling", "program": "dft", "known_error": "In our tests on 13 compounds of Ru, Rh or Os without moments, to which it gave under 2.3 eV, HSE06's gap was always wider than the measured one, by 0.35 eV on average."}, "notes": ["If this gap lies between the filled and the empty d levels of Ru, excitations within that shell can absorb light far below it.", "The change that spin–orbit coupling makes to the gap is from HSE06 made self-consistent with it.", "Coordinates of k are in the reciprocal axes of the conventional cell.", "The remaining notes are on the crystal's structure and ground state.", "Nearly all the compounds of Fr from which the hull is built are copies of like elements' compounds, so a missing competing phase is likelier than usual."], "values": {"band_gap_eV": 3.06, "gap_type": "indirect, but nearly direct", "valence_top_at": "Γ", "conduction_bottom_at": "zone-boundary point k = (0.5, 0.5, 0.5)", "least_direct_gap_eV": 3.08, "least_direct_gap_at": "zone-boundary point k = (0.5, 0.5, 0.5)", "band_gap_with_spin_orbit_eV": 3.02, "gap_type_with_spin_orbit": "indirect", "least_direct_gap_with_spin_orbit_eV": 3.06}, "structure": {"cell": {"a": 10.9, "b": 6.446, "c": 5.065, "beta": 89.89}, "sites": [["Fr", "4i", 0.3373, 0, 0.7036], ["Ru", "2a", 0, 0, 0], ["O", "4i", 0.1223, 0, 0.2127], ["F", "8j", 0.0806, 0.2225, 0.7938]], "relaxed_in": "r²SCAN", "starting_structure": "a guess, made by putting other elements into another crystal's structure, with its cell estimated from like compounds, by learned potentials and a fit to DFT's volumes"}, "ground_state": {"method": "r²SCAN", "program": "dft", "energy_above_hull_meV_per_atom": 0, "band_gap_eV": 1.4, "band_gap_with_spin_orbit_eV": 1.39, "magnetic_order": "none"}, "run_times": {"this_property": ["HSE06 single point with band energies, 2 runs (9 atoms): 7 s (36 k-points, bands at 1 k-point) and 23 s (90 k-points, bands at 5 k-points) on 16 vCPUs (Intel Xeon).", "HSE06+SOC single point with band energies (9 atoms, 36 k-points, bands at 1 k-point): 6.2 min on 32 vCPUs (AMD EPYC).", "Together these used 3.5 vCPU-hours."]}}